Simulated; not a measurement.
{"formula": "Au4AlSn5", "space_group": "C2/m", "property": "orbital make-up of the electronic states", "method": {"name": "r²SCAN, with Löwdin's projections of the states", "program": "our DFT code", "known_error": "In our tests on 61 crystals, our DFT code and VASP agreed within 0.05 eV on a centre and 1 point on a share nine times in ten, but another choice of orbitals often changes a share by 10 to 60% of itself, and typically moves a centre by 0.1 eV, or by 0.3 for an early metal's d and 0.7 for a metal's p."}, "notes": ["Our DFT code projects the states on free atoms' orbitals, made orthogonal by Löwdin's method, and our own script averages over energy, so counts and shares are approximate.", "A shell's centre is the mean energy of the middle 80% of its filled states, over all its element's atoms, and its marks are the means around their 10% and 90% points. Its count includes its share of the bonds, so a formally empty shell has one too.", "Energies are from the Fermi level, and states are counted down to −12 eV, or −17 for Al 3p, Sn 5s and Sn 5p. A shell may have gaps between its marks, so its centre is a mean and needn't be a level. Weight in a distant band can pull a mark far out, and the centre too.", "Densities of states are of both spins, and are converged to about 5%, except beside narrow peaks and in dips. Those at the Fermi level are averaged over about 0.1 eV, so beside a steep edge they take in its tail.", "The rest of the states lies in shells that aren't named, such as most elements' outer s, or in no orbital, as between the atoms. Most metals' empty p shells aren't projected on, so their neighbours' counts and shares take in part of that weight.", "These states are calculated without spin–orbit coupling, which would split Au 5d and Sn 5p."], "structure": {"cell": {"a": 18.194, "b": 4.17, "c": 6.953, "beta": 113.74}, "sites": [["Au", "4i", 0.1517, 0, 0.0654], ["Au", "4i", 0.4724, 0, 0.1932], ["Al", "2a", 0, 0, 0], ["Sn", "2c", 0, 0, 0.5], ["Sn", "4i", 0.3159, 0, 0.1894], ["Sn", "4i", 0.3611, 0, 0.673]], "relaxed_in": "r²SCAN", "starting_structure": "a calculated one from the Alexandria database"}, "values": {"filled_shells": {"Au 5d": {"electrons_per_atom": 9.6, "centre_eV": -5.3, "lower_mark_eV": -6.7, "upper_mark_eV": -3.8}, "Al 3p": {"electrons_per_atom": 2.2, "centre_eV": -4.77, "lower_mark_eV": -8.9, "upper_mark_eV": -0.8}, "Sn 5s": {"electrons_per_atom": 1.7, "centre_eV": -6.87, "lower_mark_eV": -9.6, "upper_mark_eV": -1.9}, "Sn 5p": {"electrons_per_atom": 2.4, "centre_eV": -3.17, "lower_mark_eV": -7.4, "upper_mark_eV": -0.5}}, "states_at_the_fermi_level_per_eV_per_atom": 0.36, "mean_states_per_eV_per_atom_in_ranges_from_the_fermi_level": {"−1.5 to 0 eV": 0.4, "−0.3 to 0 eV": 0.37, "0 to 0.3 eV": 0.37, "0 to 1.5 eV": 0.4}, "shares_at_the_fermi_level_percent": {"Sn 5p": 58, "Sn 5s": 12, "Au 5d": 9, "Al 3p": 8, "the rest": 14}, "states_at_the_fermi_level_per_eV_per_atom_of_its_element": {"Au 5d": 0.079, "Al 3p": 0.28, "Sn 5s": 0.083, "Sn 5p": 0.42}}, "ground_state": {"method": "r²SCAN", "program": "our DFT code", "energy_above_hull_meV_per_atom": 126, "magnetic_order": "none"}, "notes_on_the_results": {"notes": ["Within 1.5 eV of the Fermi level the density of states, per eV and atom and averaged over about 0.1 eV, is highest (0.45) at −1.45 eV. Within 1.5 eV of the Fermi level it is lowest (0.36) at +0.05 eV."]}, "run_times": {"this_property": ["Our DFT code, r²SCAN single point with density of states (10 atoms, 486 k-points, 2,560-point k-mesh for the density of states): 51 s on 16 vCPUs (AMD EPYC)."]}}